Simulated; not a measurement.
{"formula": "La2Cr2C2N", "space_group": "C2/m", "property": "electric field gradients and quadrupole couplings", "method": {"name": "r²SCAN", "program": "dft", "known_error": "In our tests on 74 crystals, none a known magnet or with a U, 83 quadrupole couplings lay typically 10% from the measured ones, but small ones can be far off, and in four salts with nearly degenerate d orbitals Fe's Mössbauer splittings were mostly 1.6 to 3 times too large."}, "notes": ["The gradients are for atoms at rest. Vzz is the tensor's principal value of largest size. A coupling is the size of eQVzz/h, for the isotope's tabulated quadrupole moment Q (Stone, IAEA, INDC(NDS)-0833, 2021).", "The gradients are those of the magnetic state, whose order, uneven filling of the orbitals or slight distortion can give a site a gradient or an asymmetry that the structure's symmetry forbids. Where it makes a site's atoms differ, the largest is given. An NQR line leaves out the hyperfine field of that order, which would split it.", "The remaining notes are on the crystal's structure and ground state.", "r²SCAN can give a metal moments that are too large, or that the real one lacks, and can choose the wrong order.", "r²SCAN puts the magnetic metals Cr, Fe and Co too low in energy beside many of their compounds, so this crystal's energy above the hull may be too high."], "caution": "Some of these results are doubtful; see the notes after them.", "values": {"sites": {"La": {"Vzz_1e21_V_per_m2": -12.2, "asymmetry": 0.71, "isotope": "139La", "quadrupole_coupling_size_MHz": 60.8, "highest_NQR_line_MHz": 12.3}, "Cr": {"Vzz_1e21_V_per_m2": -3.52, "asymmetry": 0.47, "isotope": "53Cr", "quadrupole_coupling_size_MHz": 12.8, "highest_NQR_line_MHz": 6.61}, "C": {"Vzz_1e21_V_per_m2": 1.23, "asymmetry": 0.81}, "N": {"Vzz_1e21_V_per_m2": 1.0, "asymmetry": 0.71, "Vzz_axis": "at 86° to its shortest bond (to Cr)", "isotope": "14N", "quadrupole_coupling_size_MHz": 0.495, "highest_NQR_line_MHz": 0.459}}}, "structure": {"cell": {"a": 10.563, "b": 3.429, "c": 6.615, "beta": 122.31}, "sites": [["La", "4i", 0.4277, 0, 0.6657], ["Cr", "4i", 0.1975, 0, 0.0771], ["C", "4i", 0.1992, 0, 0.7672], ["N", "2a", 0, 0, 0]], "relaxed_in": "r²SCAN", "starting_structure": "a calculated one from the Alexandria database"}, "ground_state": {"method": "r²SCAN", "program": "dft", "energy_above_hull_meV_per_atom": 99, "magnetic_order": "antiferromagnetic"}, "notes_on_the_results": {"notes": ["By Löwdin's projections, N's p orbital along the axis of Vzz holds 1.34 electrons, and the two across it 1.38 each on average. These counts move charge from anions to cations, so they compare only between sites with like neighbours, and to about 0.03 electron. In our tests an imbalance of under 0.2 electron followed the gradient poorly.", "At La, Cr and C, a coarser mesh of k-points may change the gradient by up to a quarter, or by 0.04 × 10²¹ V/m² where it is small.", "Where the asymmetry is near 1, Vzz's sign and axis say little."]}, "run_times": {"this_property": ["r²SCAN single point with electric field gradients, 2 runs (14 atoms, spin-polarised): 2.2 min (540 k-points) and 3.5 min (960 k-points) on 16 vCPUs (AMD EPYC).", "r²SCAN single point (14 atoms, 540 k-points, spin-polarised): 1.7 min on 16 vCPUs (AMD EPYC).", "Together these used 2.0 vCPU-hours."]}}